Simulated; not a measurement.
{"material": "amorphous In₁₀Te₉₀", "family": "selector and phase-change alloys", "design": {"base": "Te", "second": "In", "second_percent": 10, "third": null, "third_percent": 0, "fourth": null, "fourth_percent": 0}, "nominal_atomic_percent": {"In": 10.0, "Te": 90.0}, "method": "One cell of this glass. A learned potential (a NEP) made a melt of about 100 atoms at 1400 K. The DFT code then cooled it on r²SCAN+rVV10's own forces, from 1200 to 300 K at 14 K/ps under 0.3 GPa, at Γ, with large-core PAW datasets, a cutoff of 300 eV, a smearing of 0.15 eV, steps of 12 fs and a loose convergence of the electrons. It then relaxed the atoms and the volume at 0 K, with its usual datasets. One cell's values scatter about the glass's. The load was chosen to bring six trial glasses near their measured densities when a learned potential cooled them. So fast a quench leaves more disorder than a real glass has, and the composition may really crystallise or unmix. The DFT code calculated the cells in r²SCAN+rVV10 at Γ, without spin. A cell counts as relaxed if no force is over 0.15 eV/Å. A learned potential proposes how the ions follow a strain or a field, and directions in which it slides are pinned. That can leave one cell's modulus a fifth too high. The moduli are Voigt's averages, an upper bound. Neighbours are counted within 0.4 Å of the sum of their covalent radii but not across four-membered rings, and their means are over the atoms. The mean bond length averages each kind of bond's median. The formation energy is from the elements' crystals, in the same build and at the same cutoff but on their own k-meshes, with no correction. The electrons' responses are plain r²SCAN's. ε∞ and the Born charges are by perturbation theory, on a shifted 2×2×2 mesh. The spectrum is the DFT code's, of independent electrons on a 2×2×2 mesh, with the empty bands raised by HSE06's shift. Tauc's line is fitted where α is 100,000 to 400,000 per cm. The index is at 1550 nm, from that spectrum alone. The index leaves out the defects' absorption, below the Tauc gap or under 0.25 eV in r²SCAN. From that cut up to the foot of the range of Tauc's fit, or to 0.2 eV above the cut if that is higher, ε₂ is capped by a curve of Tauc's form, (1 − cut/E)², which is scaled to meet the spectrum there, so that ε₂ falls to zero with no step. That shape is a choice. The cut, and the share of ε₂ that the cap keeps, are the whole glass's. A nearly gapless cell's index can be a fifth from the others'. In plain r²SCAN this cell's gap is 0.47 eV at Γ, but 0.25 eV on the spectrum's mesh, so a gap at Γ overstates its band gap.", "check_against_measurements": "None of these values has been checked against measurements.", "atoms_in_the_cell": {"In": 10, "Te": 90}, "density_g_per_cm3": 5.645, "youngs_modulus_gpa": null, "mean_coordination": 2.44, "mean_bond_length_angstrom": 2.814, "formation_energy_ev_per_atom": 0.0, "refractive_index": 4.268, "tauc_gap_ev": 0.844, "bulk_modulus_gpa": null, "shear_modulus_gpa": null, "hse06_gap_between_levels_at_gamma_ev": 0.734, "failures": ["It gave no response to a field. Its gap in r²SCAN is under 0.25 eV, at Γ or on a 2×2×2 mesh, which is too narrow for a response to a field."], "structure_relaxed_by_dft": {"cubic_cell_side_angstrom": 15.489, "positions_angstrom": {"In": [[5.301, 13.914, 12.857], [13.353, 5.57, 7.088], [3.219, 2.862, 2.699], [10.001, 0.151, 6.763], [12.173, 7.684, 3.634], [0.797, 3.211, 9.961], [11.695, 13.747, 2.007], [3.278, 13.924, 9.57], [8.126, 0.517, 10.465], [9.585, 3.97, 7.533]], "Te": [[3.337, 4.035, 10.73], [3.581, 14.515, 5.018], [2.497, 6.486, 11.723], [2.791, 1.933, 6.738], [14.36, 13.551, 1.173], [6.684, 14.708, 8.125], [2.581, 10.277, 13.031], [8.779, 9.434, 8.401], [2.34, 12.111, 7.633], [7.257, 9.719, 2.596], [8.757, 9.66, 11.198], [9.172, 13.048, 7.828], [6.567, 5.968, 9.514], [10.792, 1.074, 1.694], [1.14, 10.138, 2.158], [12.424, 15.217, 5.47], [10.112, 2.125, 12.852], [13.981, 8.641, 13.658], [13.251, 11.872, 7.382], [10.617, 3.425, 5.003], [7.99, 3.853, 12.338], [10.42, 9.004, 15.152], [12.881, 14.922, 9.614], [14.128, 0.085, 14.728], [11.764, 14.658, 12.116], [0.376, 7.284, 1.38], [10.543, 11.646, 14.211], [12.732, 5.491, 1.982], [6.099, 15.066, 1.325], [6.508, 8.071, 7.69], [11.623, 12.706, 4.625], [7.418, 0.828, 5.912], [3.346, 0.076, 1.638], [12.629, 4.435, 10.512], [2.456, 13.803, 13.612], [0.012, 0.482, 3.017], [5.251, 3.712, 4.348], [7.079, 2.604, 2.584], [5.897, 1.064, 12.111], [2.864, 9.156, 4.115], [7.664, 9.262, 15.33], [4.328, 1.083, 8.986], [6.141, 7.434, 3.518], [6.547, 3.419, 15.437], [1.205, 14.705, 11.338], [9.397, 6.278, 12.184], [0.415, 4.315, 0.565], [0.389, 1.313, 7.962], [6.851, 3.775, 7.855], [4.541, 12.101, 3.881], [5.247, 6.507, 13.37], [11.346, 10.759, 10.976], [10.408, 1.667, 9.133], [9.908, 7.779, 5.296], [5.772, 12.724, 15.337], [3.046, 7.126, 0.091], [1.199, 10.667, 9.66], [9.273, 13.612, 11.423], [15.005, 5.768, 9.418], [11.05, 6.098, 8.678], [5.889, 11.18, 6.093], [7.161, 6.286, 0.056], [1.747, 7.477, 7.851], [3.788, 9.772, 15.464], [13.171, 3.017, 6.021], [13.215, 2.212, 0.762], [8.477, 12.02, 5.316], [14.234, 12.315, 9.993], [10.132, 5.756, 0.821], [3.6, 6.076, 6.33], [9.329, 12.769, 0.974], [0.818, 14.284, 5.063], [1.921, 6.45, 4.067], [13.162, 8.667, 11.024], [15.199, 5.066, 13.46], [3.455, 3.904, 0.074], [2.831, 1.093, 14.546], [3.609, 8.314, 9.834], [0.001, 10.965, 13.882], [5.53, 12.437, 10.509], [12.453, 9.997, 2.04], [11.512, 5.64, 13.774], [12.371, 9.297, 7.353], [5.682, 8.981, 12.163], [9.433, 0.281, 14.825], [14.595, 2.671, 12.214], [14.458, 11.125, 3.664], [8.453, 5.88, 3.945], [0.762, 3.117, 3.924], [14.258, 7.887, 5.672]]}}, "notes_on_the_results": {"why_null": "Values of youngs_modulus_gpa, bulk_modulus_gpa and shear_modulus_gpa that aren't known to be sound are left out."}, "run_times": ["melt and quench on a learned NEP in LAMMPS, and an anneal on PET-MAD-S 1.6, of which only 4 hot melts are used here, 6 runs (100 atoms): 1,067 to 1,591 s each on 4 vCPUs (AMD EPYC).", "r²SCAN+rVV10 dynamics in the DFT code, for one of a quench's four stages, 16 runs (100 atoms): 153 to 258 s each on one H100.", "r²SCAN+rVV10 relaxation, 4 runs (100 atoms): 152 to 910 s each on 8 vCPUs (AMD EPYC, Intel Xeon).", "r²SCAN optical spectrum and HSE06 levels in the DFT code, 4 runs (100 atoms): 144 to 449 s each on 16 vCPUs (AMD EPYC, Intel Xeon).", "r²SCAN+rVV10 elastic constants in the DFT code, with the ions' moves proposed by the learned potential PET-MAD-S 1.6, 4 runs (100 atoms): 233 to 324 s each on 16 vCPUs (AMD EPYC, Intel Xeon).", "r²SCAN response to a field in the DFT code (100 atoms): 43 s on one H100.", "r²SCAN+rVV10 force constants in the DFT code, along moves proposed by the learned potential PET-MAD-S 1.6 (100 atoms): 232 s on 16 vCPUs (AMD EPYC)."]}